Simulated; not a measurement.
{"formula": "CaNb2O6", "space_group": "C2/m", "property": "electric field gradients and quadrupole couplings", "method": {"name": "r²SCAN", "program": "dft", "known_error": "In our tests on 74 crystals, 83 quadrupole couplings of various elements lay typically 10% from the measured ones, and within 25% four times in five, though small ones can be far off."}, "notes": ["The gradients are for atoms at rest. Vzz is the tensor's principal value of largest size. A coupling is the size of eQVzz/h, for the isotope's tabulated quadrupole moment Q (Stone, IAEA, INDC(NDS)-0833, 2021). A site's number counts its element's sites in the structure's order.", "The remaining notes are on the crystal's structure and ground state.", "In a wide-gap oxide of Ti, V, Nb, Ta, Mo or W, the gap in r²SCAN is typically 0 to 15% below the measured edge of absorption, by our tests."], "caution": "Some of these results are doubtful; see the notes after them.", "structure": {"cell": {"a": 9.99, "b": 3.816, "c": 7.229, "beta": 115.86}, "sites": [["Ca", "2a", 0, 0, 0], ["Nb", "4i", 0.1799, 0, 0.6305], ["O", "4i", 0.0182, 0, 0.6888], ["O", "4i", 0.2994, 0, 0.432], ["O", "4i", 0.3377, 0, 0.8804]], "relaxed_in": "r²SCAN", "starting_structure": "a calculated one from the Alexandria database"}, "values": {"sites": {"Ca": {"Vzz_1e21_V_per_m2": 3.14, "asymmetry": 0.07, "isotope": "43Ca", "quadrupole_coupling_size_MHz": 3.09, "highest_NQR_line_MHz": 0.662}, "Nb": {"Vzz_1e21_V_per_m2": -4.22, "asymmetry": 0.7, "Vzz_axis": "at 40° to its shortest bond (to O)", "isotope": "93Nb", "quadrupole_coupling_size_MHz": 32.6, "highest_NQR_line_MHz": 5.21}, "O1": {"Vzz_1e21_V_per_m2": 1.48, "asymmetry": 0.41, "isotope": "17O", "quadrupole_coupling_size_MHz": 0.915, "highest_NQR_line_MHz": 0.266}, "O2": {"Vzz_1e21_V_per_m2": -3.36, "asymmetry": 0.95, "isotope": "17O", "quadrupole_coupling_size_MHz": 2.08, "highest_NQR_line_MHz": 0.555}, "O3": {"Vzz_1e21_V_per_m2": -2.19, "asymmetry": 0.67, "isotope": "17O", "quadrupole_coupling_size_MHz": 1.36, "highest_NQR_line_MHz": 0.38}}}, "ground_state": {"method": "r²SCAN", "program": "dft", "energy_above_hull_meV_per_atom": 16, "magnetic_order": "none"}, "notes_on_the_results": {"notes": ["By Löwdin's projections, Nb's d orbitals hold 3.07 electrons, and dxy + dx²−y² − (dxz + dyz)/2 − dz² is −0.14, with z along the axis of Vzz. These counts move charge from anions to cations, so they compare only between sites with like neighbours, and to about 0.03 electron. A positive imbalance makes Vzz more positive, but uneven p orbitals, which aren't counted, often outweigh it.", "Where the asymmetry is near 1, Vzz's sign and axis say little.", "The remaining notes are on the crystal's structure and ground state.", "The crystal lies 16 meV per atom above another structure of this formula, a measured one (COD 9000191) in space group Pbcn."]}, "run_times": {"this_property": ["r²SCAN single point with electric field gradients (9 atoms, 375 k-points): 11 s on 4 vCPUs (AMD EPYC).", "r²SCAN single point (9 atoms, 375 k-points): 18 s on 4 vCPUs (AMD EPYC).", "Together these used 1.9 vCPU-minutes."]}}